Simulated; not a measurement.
{"formula": "Rb2CuBr5", "space_group": "I4mm", "property": "refractive index and optical absorption", "method": {"name": "r²SCAN+rVV10 by independent particles, moved to HSE06's gap, without excitons, local fields, phonons or spin–orbit coupling", "program": "dft", "known_error": "In our tests on 54 crystals with direct gaps over 1.2 eV, it missed the refractive index measured below the gap by 3% on average, while Abbe numbers were about a quarter too high, and absorption near the edge was often only half the measured."}, "notes": ["The onsets share the error of HSE06's gap. In our tests on 80 compounds of Cu or Ag, HSE06 missed the measured gap by 0.35 eV on average, and was usually too narrow."], "caution": "Some of these results are doubtful; see the notes after them.", "values": {"refractive_index_at_long_wavelengths": 3.01, "electronic_permittivity": 9.43, "refractive_index_at_589_nm": 1.18, "refractive_index_at_589_nm_by_polarisation": {"across c": 1.0, "along c": 1.54}, "birefringence_at_long_wavelengths": 1.242, "birefringence_at_589_nm": 0.537, "abbe_number": null, "onset_of_direct_absorption_at_1_per_μm_eV": 1.0, "onset_above_band_gap_eV": 0.07, "onset_of_direct_absorption_at_10_per_μm_eV": 1.05, "direct_absorption_at_589_nm_per_μm": 33, "efficiency_of_an_ideal_solar_cell_0.5_μm_thick_by_direct_absorption_percent": 28.2}, "structure": {"cell": {"a": 7.497, "c": 9.276}, "sites": [["Rb", "4b", 0, 0.5, 0], ["Cu", "2a", 0, 0, 0.218], ["Br", "2a", 0, 0, 0.931], ["Br", "8c", 0.2227, 0.2227, 0.2529]], "relaxed_in": "r²SCAN+rVV10", "starting_structure": "a calculated one from the Alexandria database"}, "ground_state": {"method": "r²SCAN+rVV10", "program": "dft", "energy_above_hull_meV_per_atom": 33, "magnetic_order": "none"}, "notes_on_the_results": {"notes": ["Every transition is moved up by 0.39 eV, which makes the least direct gap 0.96 eV, as in HSE06. The band gap in HSE06 is 0.94 eV, and without phonons nothing is absorbed between the two.", "The transition across r²SCAN+rVV10's least direct gap, at Γ, is forbidden or nearly so: its Kane energy 2|p|²/m is under 0.01 eV. The first transition at that point whose mean Kane energy is 1 eV or more lies 0.14 eV higher. But absorption is strong just above that gap, so the transition across the least direct gap doesn't describe the edge.", "The polarisations' onsets lie close together: their spread, from where one reaches 1 per μm to where all do, is 0.01 eV.", "Up to 8 eV, the mean ε₂, smoothed by 0.1 eV, has peaks of 25 at 1.2 eV, 0.74 at 2.7 eV, 1.1 at 3.5 eV and 2.1 at 4.2 eV.", "Light of 589 nm lies above the direct gap, so the index there is the real part of a complex one, which we haven't tested and which can change fast with the wavelength. The mean index doesn't rise from 656 nm to 486, where it is 1.44 and 0.99, so it has no Abbe number.", "The mean indices, the absorption, its onsets and the efficiency are from n and k averaged over the three principal polarisations, whose permittivities are the eigenvalues of the complex tensor. The electronic permittivity is the mean of those eigenvalues in the static limit, and so needn't be the mean index squared. At 589 nm the three polarisations have indices of 1.00, 1.00 and 1.54, and coefficients 4πk/λ of 42, 42 and 15 per μm. Where the polarisations differ much, a real film or powder can be far from their mean, depending on its grains' size and orientation. Strong transitions at lower photon energies push at least one polarisation's ε₁ near or below zero there. Local fields and those transitions' lifetimes would move and weaken that resonance, so the values at this wavelength are only rough.", "Sunlight (AM1.5G) offers 51.6 mA/cm² above the band gap of 0.94 eV, of which a film 500 nm thick on a mirror, with no reflection at its front, absorbs 47.4. With only the radiative loss of a perfect absorber with that gap, a film's efficiency would be 28.2%.", "Spin–orbit coupling, which is left out, narrows the band gap by 0.06 eV, and may move the onsets by as much.", "The remaining notes are on the crystal's structure and ground state.", "In r²SCAN+rVV10, a gap as narrow as this crystal's is often half the real one, or less."]}, "run_times": {"this_property": ["HSE06 single point with band energies (8 atoms, 75 k-points, bands at 6 k-points): 26 s on 16 vCPUs (AMD EPYC).", "HSE06 single point (8 atoms, 75 k-points): 30 s on 16 vCPUs (AMD EPYC).", "r²SCAN+rVV10 single point with independent-particle optics (8 atoms, 5×5×5 k-mesh, 82 bands, k·p interpolation between the k-points): 78 s on 4 vCPUs (Intel Xeon).", "r²SCAN+rVV10 single point with independent-particle optics (8 atoms, 5×5×5 k-mesh, 1 k-point for the optics, 14 empty bands): 30 s on 4 vCPUs (Intel Xeon).", "Together these used 22 vCPU-minutes."]}}